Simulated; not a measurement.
{"formula": "HfFeSb", "space_group": "P-62m", "property": "Bader charges", "method": {"name": "r²SCAN, with Bader's analysis of the density", "program": "our DFT code", "known_error": "In our tests on over 100 crystals, our DFT code's and VASP's mean charges of an element differed by 0.01 e in the median, and by about 0.3 e at most, in perchlorates, where our DFT code's match a calculation with all the electrons."}, "notes": ["Sites are numbered by element in the order of the structure's list, and are given only where an element's atoms differ by 0.05 e or more.", "A Bader charge is not an oxidation state: in a salt it's usually smaller, and in an alloy it also counts how the atoms share the space.", "Our own script averages the atoms' charges, and gives any maximum of the density on a bond between two like atoms of a non-metal or metalloid to those atoms.", "Electrons between the atoms, as in an electride, count as an atom's unless the density has a maximum there.", "The values leave out spin–orbit coupling.", "The remaining notes are on the crystal's structure and ground state.", "r²SCAN puts the magnetic metals Cr, Fe and Co too low in energy beside many of their compounds, so one that has been made can seem unstable, most of all where that element is among its competing phases.", "r²SCAN can give a metal moments that are too large, or that the real one lacks, and can choose the wrong order."], "caution": "The crystal's structure or ground state is in some doubt; see the notes after the results.", "values": {"mean_charges_e": {"Hf": 1.42, "Fe": -0.13, "Sb": -1.29}, "charges_of_unlike_sites_e": {"Sb1": -1.02, "Sb2": -1.42}, "mean_basin_volumes_Å3": {"Hf": 15.1, "Fe": 14.8, "Sb": 24.6}}, "structure": {"cell": {"a": 7.003, "c": 3.849}, "sites": [["Hf", "3f", 0.4079, 0, 0], ["Fe", "3g", 0.7431, 0, 0.5], ["Sb", "1a", 0, 0, 0], ["Sb", "2d", "1/3", "2/3", 0.5]], "relaxed_in": "r²SCAN", "starting_structure": "a guess, made by putting other elements into a known structure and scaling its cell"}, "ground_state": {"method": "r²SCAN", "program": "our DFT code", "energy_above_hull_meV_per_atom": 153, "magnetic_order": "antiferromagnetic"}, "notes_on_the_results": {"notes": ["The remaining notes are on the crystal's structure and ground state.", "Another structure of this formula, one from OQMD in space group F-43m, lies 71 meV per atom below the crystal.", "A non-collinear magnetic order, of which none was calculated, is likely to be lower.", "In its magnetic order, a distortion strains the crystal by up to 0.3% and shifts atoms by up to 0.05 Å, which is averaged out in the structure that is given."]}, "run_times": {"this_property": ["Our DFT code, r²SCAN single point with Bader charges (18 atoms, 270 k-points, spin-polarised): 1.7 min on 16 vCPUs (AMD EPYC)."]}}